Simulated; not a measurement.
{"material": "PtGe on CdZnTe₂(001)", "family": "semiconductors under one contact", "design": {"semiconductor": "CdZnTe2", "face": "(001)", "contact": "PtGe"}, "name": "PtGe on CdZnTe₂(001)", "semiconductor": "CdZnTe2", "semiconductor_face": "(001)", "contact": "PtGe", "contact_structure": "MnP type", "contact_space_group": "Pnma", "spin": "none, so any magnetic order is left out", "terminating_element": null, "segregated_element": null, "method": "Periodic cells of alternating semiconductor and contact, each with two interfaces and its own orientation of the contact, which takes the strain. The learned potential PET-MAD chose each cell's endings and arrangement. Our DFT code then relaxed all but the semiconductor's middle in r²SCAN (PAW, 480 eV). A barrier joins r²SCAN's Fermi level to the bulk's HSE06 band edges through the electrostatic potential in that middle, with spin–orbit coupling in the valence edge. It and the interface energy are means of the cell's two interfaces. The interface energy is against the bulk semiconductor and the strained contact, whose strain energy is the learned potential's, at the chemical potentials given, which are in the middle of any range that is left free, and against the pure element for any added atoms. That with no reservoir has each cell at the potentials that favour it least, of those that the two crystals allow with the difference between the two mixed elements held as given. A relaxation has settled once its forces are under 0.12 eV/Å and the next step promises under 0.03 eV, or once they are under 0.35 eV/Å and two steps have gained under 0.03 eV.", "check_against_measurements": {"summary": "The calculated electron barriers were compared with 84 published values, for cleanly laid metals and a few silicides on 16 semiconductors, and their difference between two semiconductors under one contact was 0.42 eV off (root mean square), or 0.38 eV without two partly finished cases. Diamond, SiC, GaN and ZnO were then set aside, as their barriers had been 0.6 to 1.2 eV off in separate checks of changing the contact, and on the other eleven it was 0.30 eV off, against 0.58 eV for predicting none, with barriers that were 0.16 eV too low on average, and nearly 0.4 eV on ZnS, ZnTe and CdTe. The difference between two contacts on one III–V crystal was worse than predicting none, and so was that between two nitrides or other such compounds on Si or Ge. On Ge, counting a later comparison, six of the seven contacts that were calculated under 0.35 eV measure 0.49 to 0.60. The ordered alloys, InAs, GaSb, AlSb, AlP, BP, BAs, BeTe, CdSe, the polar faces of CdS, compound contacts on any of these but Si and Ge, hole barriers, interface energies and the effect of changing the face are unchecked.", "properties": {"electron barrier": {"bar": "missed, with an error in a change of 0.42 eV, against a bar of 0.40 and 1.50 for predicting no change, once two partly finished cases are counted", "least_change_taken_as_resolved": "0.45 eV"}}, "failed": {"a barrier's change between two contacts on one III–V crystal": "an error in a change of 0.22 eV, against a bar of 0.40 and 0.17 for predicting no change", "a barrier's change between two nitrides or other such compounds on Si or Ge": "an error in a change of 0.36 eV, against a bar of 0.40 and 0.26 for predicting no change"}}, "notes": ["every interface is clean and at 0 K; the search lets the outer 3 to 4 Å of each crystal mix, which for a reactive metal can take up most or all of the contact, as that may be only 11 Å thick", "the search is short and can miss the lowest arrangement, and the barriers have no image lowering or band bending", "the k-mesh is shifted to leave out the zone's centre, so states at a band's very edge aren't sampled; a negative barrier means that the Fermi level lies in the band, and its size is rough", "VASP supplied the band edges' small steps from the k-mesh to the true extrema, and the spin–orbit shift", "the two mixed elements' chemical potentials differ as the energies of formation of CdTe and ZnTe do, or as nearly as the contact allows", "CdZnTe₂ is an ordered crystal, which stands for the alloy with equal parts", "a parent compound's calculated gap is 0.2 to 0.4 eV too narrow, so this crystal's is probably narrower than the real alloy's"], "caution": "Some of these results are doubtful; see the notes after them.", "electron_barrier_eV": 0.78, "hole_barrier_eV": 0.69, "hse06_band_gap_eV": 1.48, "interface_energy_J_per_m2": 0.83, "interface_energy_with_no_reservoir_J_per_m2": 1.31, "values_are": "means over the cells", "cells_without_a_result": 0, "barrier_standard_error_eV": 0.22, "barrier_standard_error_is": "from the difference between a cell's two interfaces", "chemical_potentials_against_the_elements_eV": {"Cd": -0.56, "Zn": -0.56, "Te": -0.56, "Pt": -0.47, "Ge": -0.47}, "cells": [{"contact_face": "(100)", "contact_strains_percent": [3.2, 2.1], "area_angstrom2": 119.8, "formula": "Cd24Ge50Pt60Te54Zn25", "electron_barrier_eV": 0.82, "hole_barrier_eV": 0.66, "interface_energy_J_per_m2": 0.84, "rough_electron_barriers_at_the_semiconductors_upper_and_lower_faces_from_the_field_in_its_middle_eV": [0.59, 1.05], "depth_of_the_deepest_atom_whose_bonding_differs_from_the_bulks_angstrom": 3.5, "k_mesh": [4, 2, 1], "largest_force_eV_per_angstrom": 0.117, "relaxation_settled": true, "thickest_mixed_layer_angstrom": 0.0, "contact_atoms": 110, "contact_atoms_over_3.6_angstrom_from_the_semiconductors": 75, "structure_from_the_learned_potential": {"lattice_angstrom": [[4.468, 4.468, 0.0], [-13.403, 13.403, 0.0], [-0.789, 5.101, 42.095]], "species": ["Pt", "Pt", "Pt", "Pt", "Pt", "Pt", "Pt", "Pt", "Pt", "Pt", "Ge", "Ge", "Ge", "Ge", "Ge", "Ge", "Ge", "Ge", "Ge", "Ge", "Pt", "Pt", "Pt", "Pt", "Pt", "Pt", "Pt", "Pt", "Pt", "Pt", "Te", "Te", "Te", "Te", "Te", "Te", "Cd", "Cd", "Cd", "Cd", "Cd", "Cd", "Te", "Te", "Te", "Te", "Te", "Te", "Zn", "Zn", "Zn", "Zn", "Zn", "Zn", "Te", "Te", "Te", "Te", "Te", "Te", "Cd", "Cd", "Cd", "Cd", "Cd", "Cd", "Te", "Te", "Te", "Te", "Te", "Te", "Zn", "Zn", "Zn", "Zn", "Zn", "Zn", "Te", "Te", "Te", "Te", "Te", "Te", "Cd", "Cd", "Cd", "Cd", "Cd", "Cd", "Te", "Te", "Te", "Te", "Te", "Te", "Zn", "Zn", "Zn", "Zn", "Zn", "Zn", "Te", "Te", "Te", "Te", "Te", "Te", "Cd", "Cd", "Cd", "Cd", "Cd", "Cd", "Te", "Te", "Te", "Te", "Te", "Te", "Zn", "Zn", "Zn", "Te", "Zn", "Zn", "Te", "Te", "Te", "Te", "Te", "Zn", "Zn", "Pt", "Pt", "Pt", "Pt", "Pt", "Pt", "Pt", "Pt", "Pt", "Pt", "Ge", "Ge", "Ge", "Ge", "Ge", "Ge", "Ge", "Ge", "Ge", "Ge", "Pt", "Pt", "Pt", "Pt", "Pt", "Pt", "Pt", "Pt", "Pt", "Pt", "Ge", "Ge", "Ge", "Ge", "Ge", "Ge", "Ge", "Ge", "Ge", "Ge", "Pt", "Pt", "Pt", "Pt", "Pt", "Pt", "Pt", "Pt", "Pt", "Pt", "Ge", "Ge", "Ge", "Ge", "Ge", "Ge", "Ge", "Ge", "Ge", "Ge", "Pt", "Pt", "Pt", "Pt", "Pt", "Pt", "Pt", "Pt", "Pt", "Pt", "Ge", "Ge", "Ge", "Ge", "Ge", "Ge", "Ge", "Ge", "Ge", "Ge"], "cartesian_positions_angstrom": [[1.855, 3.5, -16.837], [-3.404, 8.77, -16.827], [-0.794, 6.142, -16.796], [-8.704, 14.198, -16.787], [-2.003, 2.256, -16.768], [-7.332, 7.706, -16.776], [-4.706, 4.892, -16.778], [-6.095, 11.608, -16.785], [-12.553, 12.991, -16.737], [-9.983, 10.3, -16.725], [-5.658, 9.338, -15.597], [-10.958, 14.637, -15.506], [-8.266, 12.007, -15.464], [-0.276, 3.976, -15.379], [-2.959, 6.67, -15.346], [0.656, 7.559, -15.133], [3.23, 4.766, -15.159], [-2.164, 10.148, -15.146], [-7.395, 15.645, -15.042], [-4.678, 12.874, -15.034], [1.683, 3.076, -14.053], [-8.96, 14.056, -14.033], [-6.954, 7.804, -14.003], [-0.88, 6.038, -14.011], [-4.467, 5.264, -14.004], [-1.635, 2.422, -13.988], [-6.229, 11.229, -14.02], [-3.904, 8.64, -14.006], [-12.572, 13.347, -13.944], [-9.672, 10.607, -13.941], [1.296, 5.218, -12.496], [-1.748, 8.237, -12.496], [-6.823, 13.459, -12.469], [-2.42, 4.515, -12.378], [-10.556, 12.73, -12.343], [-7.597, 9.729, -12.29], [-9.615, 16.174, -12.23], [-4.091, 10.805, -12.17], [-5.179, 7.154, -12.006], [0.315, 1.85, -11.972], [-2.175, 6.489, -10.03], [-6.7, 15.276, -9.973], [-9.322, 15.659, -9.392], [-4.609, 11.166, -9.437], [-4.78, 6.706, -9.27], [-0.168, 2.238, -9.314], [0.394, 6.688, -9.306], [-8.607, 11.16, -9.254], [-4.417, 13.345, -7.898], [-8.969, 13.308, -7.799], [-0.018, 8.79, -7.797], [-4.482, 9.044, -7.902], [-0.02, 0.05, -7.899], [0.045, 4.47, -7.879], [-6.702, 13.403, -6.376], [-11.169, 13.403, -6.376], [-2.234, 8.936, -6.376], [-6.702, 8.936, -6.376], [2.234, 4.468, -6.376], [-2.234, 4.468, -6.376], [-6.702, 11.169, -4.653], [-11.169, 11.169, -4.653], [-2.234, 6.702, -4.653], [-6.702, 6.702, -4.653], [-11.169, 15.637, -4.653], [2.234, 6.702, -4.653], [-4.468, 11.169, -2.929], [-8.936, 11.169, -2.929], [0.0, 6.702, -2.929], [-4.468, 6.702, -2.929], [-8.936, 15.637, -2.929], [0.0, 2.234, -2.929], [-4.468, 13.403, -1.464], [-8.936, 13.403, -1.464], [0.0, 8.936, -1.464], [-4.468, 8.936, -1.464], [0.0, 0.0, -1.464], [0.0, 4.468, -1.464], [-6.702, 13.403, 0.0], [-11.169, 13.403, 0.0], [-2.234, 8.936, 0.0], [-6.702, 8.936, 0.0], [2.234, 4.468, 0.0], [-2.234, 4.468, 0.0], [-6.702, 11.169, 1.724], [-11.169, 11.169, 1.724], [-2.234, 6.702, 1.724], [-6.702, 6.702, 1.724], [-11.169, 15.637, 1.724], [2.234, 6.702, 1.724], [-4.468, 11.169, 3.447], [-8.936, 11.169, 3.447], [0.0, 6.702, 3.447], [-4.468, 6.702, 3.447], [-8.936, 15.637, 3.447], [0.0, 2.234, 3.447], [-4.468, 13.403, 4.912], [-8.936, 13.403, 4.912], [0.0, 8.936, 4.912], [-4.468, 8.936, 4.912], [0.0, 0.0, 4.912], [0.0, 4.468, 4.912], [-6.702, 13.403, 6.376], [-11.169, 13.403, 6.376], [-2.234, 8.936, 6.376], [-6.702, 8.936, 6.376], [2.234, 4.468, 6.376], [-2.234, 4.468, 6.376], [-6.694, 11.177, 8.093], [-11.252, 11.151, 8.107], [-2.178, 6.694, 8.143], [-6.748, 6.67, 8.099], [-11.04, 15.644, 8.067], [2.222, 6.727, 8.1], [0.066, 2.029, 9.617], [-4.487, 11.413, 9.757], [-4.444, 6.588, 9.91], [-8.889, 15.855, 9.98], [-9.01, 11.087, 9.902], [-0.013, 6.827, 10.028], [0.278, 4.348, 10.608], [-4.682, 9.053, 10.66], [-9.54, 13.491, 10.658], [-11.699, 13.81, 12.264], [-4.081, 6.002, 12.49], [-9.458, 11.294, 12.518], [-1.532, 3.492, 12.594], [-6.691, 8.692, 12.622], [2.126, 4.278, 12.739], [-6.048, 12.439, 12.756], [-2.964, 9.345, 12.783], [-0.426, 7.135, 12.78], [-8.508, 15.043, 12.943], [-3.464, 4.252, 14.233], [-0.702, 1.451, 14.189], [-2.565, 7.174, 14.24], [-11.299, 12.063, 14.189], [-10.769, 15.427, 14.2], [-0.038, 4.999, 14.261], [-8.814, 9.508, 14.225], [-5.947, 6.646, 14.252], [-8.246, 12.788, 14.219], [-5.194, 10.27, 14.25], [-9.096, 17.081, 15.21], [1.597, 6.47, 15.332], [-6.519, 14.361, 15.31], [-1.092, 8.967, 15.445], [-3.681, 11.785, 15.387], [-4.562, 8.186, 15.561], [-7.266, 10.874, 15.618], [0.692, 2.845, 15.685], [-10.022, 13.57, 15.818], [-1.911, 5.484, 15.932], [-0.996, 1.095, 16.972], [-11.712, 11.893, 16.956], [-10.473, 15.838, 16.956], [-3.527, 3.806, 17.03], [-6.397, 6.423, 17.032], [-9.031, 9.127, 17.0], [0.341, 4.977, 17.05], [-2.517, 7.735, 17.076], [-7.756, 13.033, 17.036], [-5.119, 10.333, 17.041], [-1.331, 3.335, 18.148], [-4.124, 6.046, 18.121], [-6.772, 8.704, 18.052], [-9.444, 11.396, 18.058], [-12.121, 14.122, 18.038], [-0.512, 6.925, 18.623], [-3.244, 9.592, 18.703], [-5.896, 12.269, 18.638], [-8.566, 14.983, 18.599], [2.209, 4.241, 18.692], [-3.309, 4.153, 19.766], [-6.023, 6.824, 19.768], [-8.665, 9.497, 19.736], [-11.307, 12.204, 19.72], [-0.554, 1.469, 19.762], [-0.031, 4.713, 19.827], [-2.74, 7.347, 19.836], [-5.488, 10.049, 19.802], [-8.145, 12.743, 19.799], [-10.791, 15.373, 19.768], [1.64, 6.373, 20.904], [-1.079, 9.035, 20.91], [-3.791, 11.727, 20.904], [-6.453, 14.42, 20.856], [-9.087, 17.083, 20.864], [-1.955, 5.468, 21.458], [-4.668, 8.142, 21.432], [-7.361, 10.837, 21.442], [-10.004, 13.523, 21.449], [0.746, 2.804, 21.466], [-3.62, 3.787, 22.52], [-6.357, 6.444, 22.536], [-9.057, 9.166, 22.506], [-11.683, 11.838, 22.522], [-0.952, 1.13, 22.539], [0.272, 5.043, 22.603], [-2.441, 7.71, 22.596], [-5.109, 10.373, 22.576], [-7.752, 13.079, 22.572], [-10.401, 15.794, 22.574], [-1.397, 3.349, 23.754], [-4.131, 6.021, 23.687], [-6.804, 8.676, 23.654], [-9.455, 11.391, 23.711], [-12.096, 14.097, 23.665], [-0.527, 6.919, 24.242], [-3.224, 9.61, 24.273], [-5.879, 12.262, 24.239], [-8.537, 15.022, 24.237], [2.247, 4.245, 24.244]]}, "structure_relaxed_in_r2scan": {"lattice_angstrom": [[4.468, 4.468, 0.0], [-13.403, 13.403, 0.0], [-0.78, 5.083, 42.046]], "species": ["Pt", "Pt", "Pt", "Pt", "Pt", "Pt", "Pt", "Pt", "Pt", "Pt", "Ge", "Ge", "Ge", "Ge", "Ge", "Ge", "Ge", "Ge", "Ge", "Ge", "Pt", "Pt", "Pt", "Pt", "Pt", "Pt", "Pt", "Pt", "Pt", "Pt", "Te", "Te", "Te", "Te", "Te", "Te", "Cd", "Cd", "Cd", "Cd", "Cd", "Cd", "Te", "Te", "Te", "Te", "Te", "Te", "Zn", "Zn", "Zn", "Zn", "Zn", "Zn", "Te", "Te", "Te", "Te", "Te", "Te", "Cd", "Cd", "Cd", "Cd", "Cd", "Cd", "Te", "Te", "Te", "Te", "Te", "Te", "Zn", "Zn", "Zn", "Zn", "Zn", "Zn", "Te", "Te", "Te", "Te", "Te", "Te", "Cd", "Cd", "Cd", "Cd", "Cd", "Cd", "Te", "Te", "Te", "Te", "Te", "Te", "Zn", "Zn", "Zn", "Zn", "Zn", "Zn", "Te", "Te", "Te", "Te", "Te", "Te", "Cd", "Cd", "Cd", "Cd", "Cd", "Cd", "Te", "Te", "Te", "Te", "Te", "Te", "Zn", "Zn", "Zn", "Te", "Zn", "Zn", "Te", "Te", "Te", "Te", "Te", "Zn", "Zn", "Pt", "Pt", "Pt", "Pt", "Pt", "Pt", "Pt", "Pt", "Pt", "Pt", "Ge", "Ge", "Ge", "Ge", "Ge", "Ge", "Ge", "Ge", "Ge", "Ge", "Pt", "Pt", "Pt", "Pt", "Pt", "Pt", "Pt", "Pt", "Pt", "Pt", "Ge", "Ge", "Ge", "Ge", "Ge", "Ge", "Ge", "Ge", "Ge", "Ge", "Pt", "Pt", "Pt", "Pt", "Pt", "Pt", "Pt", "Pt", "Pt", "Pt", "Ge", "Ge", "Ge", "Ge", "Ge", "Ge", "Ge", "Ge", "Ge", "Ge", "Pt", "Pt", "Pt", "Pt", "Pt", "Pt", "Pt", "Pt", "Pt", "Pt", "Ge", "Ge", "Ge", "Ge", "Ge", "Ge", "Ge", "Ge", "Ge", "Ge"], "cartesian_positions_angstrom": [[1.871, 3.522, -16.832], [-3.453, 8.807, -16.798], [-0.87, 6.086, -16.802], [-8.658, 14.256, -16.714], [-1.983, 2.234, -16.811], [-7.404, 7.727, -16.751], [-4.749, 4.919, -16.802], [-6.051, 11.69, -16.696], [-12.568, 12.968, -16.728], [-10.035, 10.296, -16.653], [-5.713, 9.372, -15.586], [-10.94, 14.636, -15.525], [-8.302, 12.007, -15.568], [-0.274, 3.998, -15.394], [-2.969, 6.667, -15.401], [0.652, 7.576, -15.215], [3.24, 4.771, -15.157], [-2.182, 10.173, -15.149], [-7.404, 15.642, -14.975], [-4.695, 12.888, -14.953], [1.706, 3.079, -14.078], [-8.949, 13.974, -13.969], [-6.976, 7.823, -13.965], [-0.856, 6.111, -14.003], [-4.472, 5.277, -14.028], [-1.645, 2.453, -14.023], [-6.361, 11.256, -13.956], [-3.905, 8.644, -14.042], [-12.538, 13.342, -13.946], [-9.626, 10.663, -13.861], [1.293, 5.238, -12.582], [-1.749, 8.259, -12.554], [-6.767, 13.508, -12.472], [-2.41, 4.544, -12.462], [-10.583, 12.758, -12.28], [-7.579, 9.714, -12.233], [-9.615, 16.144, -12.28], [-4.158, 10.781, -12.223], [-5.129, 7.134, -12.054], [0.266, 1.891, -12.039], [-2.184, 6.458, -10.058], [-6.717, 15.311, -9.919], [-9.342, 15.668, -9.381], [-4.579, 11.176, -9.444], [-4.787, 6.713, -9.292], [-0.107, 2.24, -9.342], [0.383, 6.678, -9.308], [-8.613, 11.164, -9.213], [-4.418, 13.346, -7.888], [-8.976, 13.322, -7.789], [-0.025, 8.769, -7.795], [-4.478, 9.05, -7.917], [-0.017, 0.053, -7.913], [0.042, 4.468, -7.885], [-6.702, 13.403, -6.376], [-11.169, 13.403, -6.376], [-2.234, 8.936, -6.376], [-6.702, 8.936, -6.376], [2.234, 4.468, -6.376], [-2.234, 4.468, -6.376], [-6.702, 11.169, -4.653], [-11.169, 11.169, -4.653], [-2.234, 6.702, -4.653], [-6.702, 6.702, -4.653], [-11.169, 15.637, -4.653], [2.234, 6.702, -4.653], [-4.468, 11.169, -2.929], [-8.936, 11.169, -2.929], [0.0, 6.702, -2.929], [-4.468, 6.702, -2.929], [-8.936, 15.637, -2.929], [0.0, 2.234, -2.929], [-4.468, 13.403, -1.464], [-8.936, 13.403, -1.464], [0.0, 8.936, -1.464], [-4.468, 8.936, -1.464], [0.0, 0.0, -1.464], [0.0, 4.468, -1.464], [-6.702, 13.403, 0.0], [-11.169, 13.403, 0.0], [-2.234, 8.936, 0.0], [-6.702, 8.936, 0.0], [2.234, 4.468, 0.0], [-2.234, 4.468, 0.0], [-6.702, 11.169, 1.724], [-11.169, 11.169, 1.724], [-2.234, 6.702, 1.724], [-6.702, 6.702, 1.724], [-11.169, 15.637, 1.724], [2.234, 6.702, 1.724], [-4.468, 11.169, 3.447], [-8.936, 11.169, 3.447], [0.0, 6.702, 3.447], [-4.468, 6.702, 3.447], [-8.936, 15.637, 3.447], [0.0, 2.234, 3.447], [-4.468, 13.403, 4.912], [-8.936, 13.403, 4.912], [0.0, 8.936, 4.912], [-4.468, 8.936, 4.912], [0.0, 0.0, 4.912], [0.0, 4.468, 4.912], [-6.702, 13.403, 6.376], [-11.169, 13.403, 6.376], [-2.234, 8.936, 6.376], [-6.702, 8.936, 6.376], [2.234, 4.468, 6.376], [-2.234, 4.468, 6.376], [-6.67, 11.177, 8.081], [-11.224, 11.146, 8.111], [-2.177, 6.696, 8.153], [-6.762, 6.67, 8.101], [-11.06, 15.645, 8.059], [2.197, 6.725, 8.094], [0.046, 2.041, 9.612], [-4.493, 11.39, 9.771], [-4.442, 6.567, 9.91], [-8.889, 15.823, 9.926], [-8.966, 11.073, 9.877], [-0.012, 6.816, 10.024], [0.221, 4.349, 10.632], [-4.677, 9.026, 10.69], [-9.55, 13.468, 10.606], [-11.726, 13.689, 12.118], [-4.086, 6.067, 12.531], [-9.428, 11.292, 12.515], [-1.561, 3.5, 12.667], [-6.684, 8.686, 12.686], [2.215, 4.206, 12.746], [-6.07, 12.464, 12.801], [-3.016, 9.378, 12.875], [-0.504, 7.064, 12.834], [-8.486, 15.071, 13.041], [-3.549, 4.23, 14.221], [-0.72, 1.43, 14.176], [-2.604, 7.205, 14.305], [-11.266, 12.174, 14.17], [-10.839, 15.265, 14.076], [0.056, 4.95, 14.218], [-8.822, 9.51, 14.22], [-5.932, 6.64, 14.271], [-8.284, 12.806, 14.195], [-5.182, 10.312, 14.241], [-9.095, 17.069, 15.15], [1.595, 6.473, 15.327], [-6.529, 14.399, 15.264], [-1.104, 8.962, 15.532], [-3.688, 11.791, 15.433], [-4.618, 8.2, 15.638], [-7.301, 10.891, 15.637], [0.692, 2.79, 15.714], [-10.025, 13.566, 15.869], [-1.878, 5.438, 15.868], [-1.059, 1.081, 16.976], [-11.731, 11.846, 16.916], [-10.447, 15.863, 16.831], [-3.455, 3.762, 17.039], [-6.379, 6.424, 17.044], [-9.048, 9.126, 17.011], [0.363, 4.952, 17.023], [-2.56, 7.677, 17.079], [-7.761, 13.087, 16.981], [-5.199, 10.298, 17.031], [-1.285, 3.301, 18.146], [-4.132, 5.986, 18.144], [-6.823, 8.693, 18.066], [-9.456, 11.406, 18.022], [-12.15, 14.116, 17.95], [-0.497, 6.886, 18.591], [-3.287, 9.567, 18.672], [-5.942, 12.272, 18.621], [-8.569, 15.017, 18.606], [2.228, 4.206, 18.694], [-3.279, 4.128, 19.776], [-6.066, 6.795, 19.767], [-8.688, 9.524, 19.76], [-11.254, 12.269, 19.706], [-0.467, 1.478, 19.8], [-0.035, 4.668, 19.8], [-2.726, 7.314, 19.783], [-5.552, 10.028, 19.781], [-8.202, 12.74, 19.728], [-10.835, 15.302, 19.662], [1.691, 6.333, 20.847], [-1.068, 9.017, 20.879], [-3.839, 11.73, 20.87], [-6.488, 14.455, 20.799], [-9.081, 17.056, 20.803], [-1.923, 5.441, 21.442], [-4.696, 8.124, 21.386], [-7.402, 10.862, 21.437], [-10.028, 13.541, 21.468], [0.782, 2.78, 21.491], [-3.605, 3.744, 22.503], [-6.396, 6.416, 22.495], [-9.111, 9.152, 22.518], [-11.74, 11.785, 22.556], [-0.987, 1.073, 22.582], [0.323, 5.075, 22.562], [-2.454, 7.688, 22.507], [-5.133, 10.365, 22.518], [-7.729, 13.13, 22.521], [-10.34, 15.841, 22.551], [-1.372, 3.33, 23.696], [-4.151, 5.988, 23.643], [-6.854, 8.658, 23.626], [-9.479, 11.414, 23.653], [-12.079, 14.097, 23.615], [-0.505, 6.901, 24.197], [-3.261, 9.564, 24.208], [-5.93, 12.271, 24.211], [-8.55, 15.039, 24.267], [2.258, 4.229, 24.261]]}}, {"contact_face": "(100)", "contact_strains_percent": [6.6, -1.2], "area_angstrom2": 119.8, "formula": "Cd24Ge50Pt58Te54Zn24", "electron_barrier_eV": 0.75, "hole_barrier_eV": 0.73, "interface_energy_J_per_m2": 0.81, "rough_electron_barriers_at_the_semiconductors_upper_and_lower_faces_from_the_field_in_its_middle_eV": [1.11, 0.38], "k_mesh": [4, 2, 1], "largest_force_eV_per_angstrom": 0.058, "relaxation_settled": true, "thickest_mixed_layer_angstrom": 0.0, "contact_atoms": 108, "contact_atoms_over_3.6_angstrom_from_the_semiconductors": 77, "structure_from_the_learned_potential": {"lattice_angstrom": [[4.468, 8.936, 0.0], [-8.936, 8.936, 0.0], [2.337, 2.883, 42.385]], "species": ["Pt", "Pt", "Pt", "Pt", "Pt", "Pt", "Pt", "Pt", "Pt", "Pt", "Ge", "Ge", "Ge", "Ge", "Ge", "Ge", "Ge", "Ge", "Ge", "Ge", "Pt", "Pt", "Pt", "Pt", "Pt", "Pt", "Pt", "Pt", "Te", "Te", "Te", "Te", "Te", "Te", "Cd", "Cd", "Cd", "Cd", "Cd", "Cd", "Te", "Te", "Te", "Te", "Te", "Te", "Zn", "Zn", "Zn", "Zn", "Zn", "Zn", "Te", "Te", "Te", "Te", "Te", "Te", "Cd", "Cd", "Cd", "Cd", "Cd", "Cd", "Te", "Te", "Te", "Te", "Te", "Te", "Zn", "Zn", "Zn", "Zn", "Zn", "Zn", "Te", "Te", "Te", "Te", "Te", "Te", "Cd", "Cd", "Cd", "Cd", "Cd", "Cd", "Te", "Te", "Te", "Te", "Te", "Te", "Zn", "Zn", "Zn", "Zn", "Zn", "Zn", "Te", "Te", "Te", "Te", "Te", "Te", "Cd", "Cd", "Cd", "Cd", "Cd", "Cd", "Te", "Te", "Te", "Te", "Te", "Te", "Zn", "Zn", "Zn", "Zn", "Zn", "Te", "Te", "Te", "Te", "Te", "Te", "Zn", "Pt", "Pt", "Pt", "Pt", "Pt", "Pt", "Pt", "Pt", "Pt", "Pt", "Ge", "Ge", "Ge", "Ge", "Ge", "Ge", "Ge", "Ge", "Ge", "Ge", "Pt", "Pt", "Pt", "Pt", "Pt", "Pt", "Pt", "Pt", "Pt", "Pt", "Ge", "Ge", "Ge", "Ge", "Ge", "Ge", "Ge", "Ge", "Ge", "Ge", "Pt", "Pt", "Pt", "Pt", "Pt", "Pt", "Pt", "Pt", "Pt", "Pt", "Ge", "Ge", "Ge", "Ge", "Ge", "Ge", "Ge", "Ge", "Ge", "Ge", "Pt", "Pt", "Pt", "Pt", "Pt", "Pt", "Pt", "Pt", "Pt", "Pt", "Ge", "Ge", "Ge", "Ge", "Ge", "Ge", "Ge", "Ge", "Ge", "Ge"], "cartesian_positions_angstrom": [[-0.59, 8.365, -17.284], [0.266, 4.666, -17.218], [-7.752, 10.285, -17.215], [-5.617, 12.716, -17.18], [2.582, 7.636, -17.144], [-4.629, 9.065, -17.134], [1.698, 10.865, -17.168], [-1.66, 11.79, -17.143], [-3.696, 5.751, -17.024], [-2.312, 15.564, -16.925], [-3.22, 13.389, -16.09], [-2.408, 9.789, -15.966], [-1.476, 6.253, -15.958], [-4.099, 16.967, -15.88], [-0.592, 2.655, -15.727], [2.083, 5.4, -15.564], [0.178, 12.586, -15.701], [-5.82, 10.777, -15.424], [1.165, 8.942, -15.369], [-5.005, 6.782, -15.157], [-1.05, 8.284, -14.616], [-0.158, 4.817, -14.477], [-8.051, 10.042, -14.47], [-4.974, 13.052, -14.455], [-4.204, 9.1, -14.426], [2.809, 7.369, -14.344], [1.741, 11.155, -14.411], [-4.81, 4.838, -13.631], [-2.808, 13.343, -12.832], [-2.298, 4.598, -12.817], [3.251, 9.504, -12.822], [-6.336, 8.904, -12.724], [1.86, 4.095, -12.718], [-2.357, 8.844, -12.46], [2.434, 6.654, -11.602], [-2.311, 15.556, -11.102], [-2.243, 11.269, -11.029], [-2.196, 2.54, -10.847], [-6.664, 10.948, -10.823], [-2.231, 6.634, -10.732], [0.219, 6.707, -9.451], [-4.577, 15.655, -9.42], [-0.022, 11.164, -9.315], [-4.586, 6.648, -9.269], [0.024, 2.256, -9.18], [-4.411, 11.18, -9.216], [-4.476, 4.439, -7.795], [-4.469, 8.911, -7.806], [-4.478, 13.467, -7.842], [-0.017, -0.049, -7.827], [0.03, 4.565, -7.83], [0.013, 8.864, -7.864], [-2.234, 13.403, -6.376], [-6.702, 8.936, -6.376], [2.234, 4.468, -6.376], [2.234, 8.936, -6.376], [-2.234, 4.468, -6.376], [-2.234, 8.936, -6.376], [-2.234, 11.169, -4.653], [-6.702, 6.702, -4.653], [-6.702, 11.169, -4.653], [2.234, 6.702, -4.653], [-2.234, 2.234, -4.653], [-2.234, 6.702, -4.653], [0.0, 11.169, -2.929], [-4.468, 6.702, -2.929], [-4.468, 11.169, -2.929], [-4.468, 15.637, -2.929], [0.0, 2.234, -2.929], [0.0, 6.702, -2.929], [-4.468, 4.468, -1.464], [-4.468, 8.936, -1.464], [-4.468, 13.403, -1.464], [0.0, 0.0, -1.464], [0.0, 4.468, -1.464], [0.0, 8.936, -1.464], [-2.234, 13.403, 0.0], [-6.702, 8.936, 0.0], [2.234, 4.468, 0.0], [2.234, 8.936, 0.0], [-2.234, 4.468, 0.0], [-2.234, 8.936, 0.0], [-2.234, 11.169, 1.724], [-6.702, 6.702, 1.724], [-6.702, 11.169, 1.724], [2.234, 6.702, 1.724], [-2.234, 2.234, 1.724], [-2.234, 6.702, 1.724], [0.0, 11.169, 3.447], [-4.468, 6.702, 3.447], [-4.468, 11.169, 3.447], [-4.468, 15.637, 3.447], [0.0, 2.234, 3.447], [0.0, 6.702, 3.447], [-4.468, 4.468, 4.912], [-4.468, 8.936, 4.912], [-4.468, 13.403, 4.912], [0.0, 0.0, 4.912], [0.0, 4.468, 4.912], [0.0, 8.936, 4.912], [-2.234, 13.403, 6.376], [-6.702, 8.936, 6.376], [2.234, 4.468, 6.376], [2.234, 8.936, 6.376], [-2.234, 4.468, 6.376], [-2.234, 8.936, 6.376], [-2.277, 11.142, 8.162], [-6.646, 6.669, 8.06], [-6.621, 11.162, 8.129], [2.129, 6.686, 8.127], [-2.328, 2.2, 8.115], [-2.103, 6.677, 8.146], [-0.021, 2.619, 9.636], [-4.436, 6.993, 9.692], [-4.444, 11.631, 9.843], [0.068, 7.171, 9.946], [-4.474, 15.642, 9.845], [-0.086, 11.071, 9.992], [-4.406, 4.616, 10.52], [-8.785, 9.182, 10.446], [1.089, 6.134, 12.094], [-4.096, 11.442, 12.37], [-4.937, 14.985, 12.371], [1.675, 3.577, 12.496], [-2.333, 4.275, 12.555], [2.976, 9.55, 12.631], [-2.86, 8.039, 12.568], [-6.77, 8.841, 12.674], [-1.614, 13.945, 12.731], [-0.661, 10.385, 12.729], [-0.338, 7.852, 13.307], [2.473, 7.366, 14.026], [-2.299, 11.798, 14.141], [1.432, 11.145, 14.123], [-4.436, 9.554, 14.14], [-3.81, 5.933, 14.13], [-5.225, 13.115, 14.139], [-0.181, 4.816, 14.146], [-3.17, 15.634, 14.158], [0.567, 1.48, 14.21], [-0.108, 12.69, 15.191], [-6.144, 10.998, 15.252], [0.778, 8.994, 15.158], [-5.389, 7.416, 15.265], [-1.616, 6.586, 15.115], [1.852, 5.468, 15.402], [-4.525, 17.233, 15.483], [-0.87, 2.882, 15.668], [-3.448, 13.67, 15.736], [-2.608, 9.956, 15.778], [-1.031, 8.322, 16.811], [2.175, 7.74, 16.861], [1.443, 11.152, 16.894], [-5.001, 9.335, 16.928], [-4.304, 5.677, 16.934], [-1.852, 12.199, 16.974], [-0.24, 5.098, 16.922], [-5.728, 12.937, 16.932], [-2.755, 15.893, 16.945], [-8.051, 10.306, 16.97], [-2.409, 4.38, 17.971], [-3.254, 7.788, 17.947], [-4.072, 11.42, 18.065], [-5.02, 15.131, 17.942], [3.108, 9.713, 18.094], [0.301, 7.018, 18.568], [-0.522, 10.493, 18.344], [-1.564, 14.116, 18.612], [-6.774, 8.824, 18.639], [1.224, 3.508, 18.365], [-3.723, 5.83, 19.661], [-4.427, 9.432, 19.692], [-5.45, 13.086, 19.658], [2.568, 7.611, 19.639], [1.755, 11.28, 19.642], [-0.507, 4.838, 19.684], [-1.434, 8.547, 19.679], [-2.228, 11.861, 19.744], [-3.246, 15.607, 19.699], [0.494, 1.477, 19.713], [-0.023, 12.64, 20.84], [-5.38, 7.361, 20.829], [-6.174, 10.92, 20.82], [1.75, 5.544, 20.857], [0.842, 9.132, 20.762], [-1.872, 6.45, 21.228], [-2.698, 9.936, 21.472], [-3.537, 13.597, 21.254], [-4.515, 17.214, 21.258], [-0.858, 2.88, 21.368], [-4.138, 5.758, 22.412], [-5.021, 9.307, 22.531], [-5.752, 12.936, 22.409], [2.119, 7.636, 22.418], [1.386, 11.105, 22.381], [-0.153, 5.074, 22.463], [-0.949, 8.413, 22.487], [-1.901, 12.134, 22.494], [-2.757, 15.787, 22.456], [-8.064, 10.305, 22.477], [-2.369, 4.344, 23.578], [-3.249, 7.865, 23.741], [-4.171, 11.422, 23.703], [-5.029, 15.096, 23.481], [3.086, 9.646, 23.692], [0.303, 7.027, 24.227], [-0.515, 10.582, 24.01], [-1.55, 14.114, 24.095], [-6.81, 8.84, 24.238], [1.319, 3.525, 24.007]]}, "structure_relaxed_in_r2scan": {"lattice_angstrom": [[4.468, 8.936, 0.0], [-8.936, 8.936, 0.0], [2.35, 2.898, 42.392]], "species": ["Pt", "Pt", "Pt", "Pt", "Pt", "Pt", "Pt", "Pt", "Pt", "Pt", "Ge", "Ge", "Ge", "Ge", "Ge", "Ge", "Ge", "Ge", "Ge", "Ge", "Pt", "Pt", "Pt", "Pt", "Pt", "Pt", "Pt", "Pt", "Te", "Te", "Te", "Te", "Te", "Te", "Cd", "Cd", "Cd", "Cd", "Cd", "Cd", "Te", "Te", "Te", "Te", "Te", "Te", "Zn", "Zn", "Zn", "Zn", "Zn", "Zn", "Te", "Te", "Te", "Te", "Te", "Te", "Cd", "Cd", "Cd", "Cd", "Cd", "Cd", "Te", "Te", "Te", "Te", "Te", "Te", "Zn", "Zn", "Zn", "Zn", "Zn", "Zn", "Te", "Te", "Te", "Te", "Te", "Te", "Cd", "Cd", "Cd", "Cd", "Cd", "Cd", "Te", "Te", "Te", "Te", "Te", "Te", "Zn", "Zn", "Zn", "Zn", "Zn", "Zn", "Te", "Te", "Te", "Te", "Te", "Te", "Cd", "Cd", "Cd", "Cd", "Cd", "Cd", "Te", "Te", "Te", "Te", "Te", "Te", "Zn", "Zn", "Zn", "Zn", "Zn", "Te", "Te", "Te", "Te", "Te", "Te", "Zn", "Pt", "Pt", "Pt", "Pt", "Pt", "Pt", "Pt", "Pt", "Pt", "Pt", "Ge", "Ge", "Ge", "Ge", "Ge", "Ge", "Ge", "Ge", "Ge", "Ge", "Pt", "Pt", "Pt", "Pt", "Pt", "Pt", "Pt", "Pt", "Pt", "Pt", "Ge", "Ge", "Ge", "Ge", "Ge", "Ge", "Ge", "Ge", "Ge", "Ge", "Pt", "Pt", "Pt", "Pt", "Pt", "Pt", "Pt", "Pt", "Pt", "Pt", "Ge", "Ge", "Ge", "Ge", "Ge", "Ge", "Ge", "Ge", "Ge", "Ge", "Pt", "Pt", "Pt", "Pt", "Pt", "Pt", "Pt", "Pt", "Pt", "Pt", "Ge", "Ge", "Ge", "Ge", "Ge", "Ge", "Ge", "Ge", "Ge", "Ge"], "cartesian_positions_angstrom": [[-0.548, 8.316, -17.257], [0.294, 4.642, -17.172], [-7.613, 10.201, -17.135], [-5.66, 12.696, -17.139], [2.488, 7.554, -17.193], [-4.762, 9.096, -17.139], [1.606, 10.873, -17.167], [-1.625, 11.779, -17.123], [-3.708, 5.69, -17.017], [-2.23, 15.522, -16.908], [-3.258, 13.375, -16.137], [-2.44, 9.722, -16.081], [-1.488, 6.212, -15.96], [-4.037, 16.929, -15.918], [-0.531, 2.636, -15.768], [2.056, 5.42, -15.525], [0.185, 12.547, -15.667], [-5.807, 10.772, -15.306], [1.158, 8.934, -15.354], [-4.945, 6.79, -15.143], [-1.074, 8.309, -14.624], [-0.186, 4.791, -14.43], [-8.118, 9.963, -14.438], [-4.973, 13.084, -14.429], [-4.136, 9.065, -14.422], [2.897, 7.432, -14.421], [1.826, 11.149, -14.422], [-4.786, 4.816, -13.611], [-2.788, 13.384, -12.865], [-2.29, 4.569, -12.825], [3.254, 9.465, -12.755], [-6.31, 8.907, -12.74], [1.865, 4.177, -12.694], [-2.304, 8.888, -12.461], [2.401, 6.728, -11.645], [-2.354, 15.582, -11.097], [-2.231, 11.326, -11.053], [-2.216, 2.555, -10.822], [-6.648, 10.968, -10.874], [-2.251, 6.67, -10.752], [0.197, 6.718, -9.452], [-4.6, 15.664, -9.41], [-0.032, 11.173, -9.298], [-4.598, 6.649, -9.282], [0.038, 2.259, -9.198], [-4.406, 11.187, -9.232], [-4.475, 4.453, -7.795], [-4.469, 8.918, -7.821], [-4.48, 13.471, -7.851], [-0.015, -0.043, -7.836], [0.028, 4.568, -7.842], [0.005, 8.858, -7.863], [-2.234, 13.403, -6.376], [-6.702, 8.936, -6.376], [2.234, 4.468, -6.376], [2.234, 8.936, -6.376], [-2.234, 4.468, -6.376], [-2.234, 8.936, -6.376], [-2.234, 11.169, -4.653], [-6.702, 6.702, -4.653], [-6.702, 11.169, -4.653], [2.234, 6.702, -4.653], [-2.234, 2.234, -4.653], [-2.234, 6.702, -4.653], [0.0, 11.169, -2.929], [-4.468, 6.702, -2.929], [-4.468, 11.169, -2.929], [-4.468, 15.637, -2.929], [0.0, 2.234, -2.929], [0.0, 6.702, -2.929], [-4.468, 4.468, -1.464], [-4.468, 8.936, -1.464], [-4.468, 13.403, -1.464], [0.0, 0.0, -1.464], [0.0, 4.468, -1.464], [0.0, 8.936, -1.464], [-2.234, 13.403, 0.0], [-6.702, 8.936, 0.0], [2.234, 4.468, 0.0], [2.234, 8.936, 0.0], [-2.234, 4.468, 0.0], [-2.234, 8.936, 0.0], [-2.234, 11.169, 1.724], [-6.702, 6.702, 1.724], [-6.702, 11.169, 1.724], [2.234, 6.702, 1.724], [-2.234, 2.234, 1.724], [-2.234, 6.702, 1.724], [0.0, 11.169, 3.447], [-4.468, 6.702, 3.447], [-4.468, 11.169, 3.447], [-4.468, 15.637, 3.447], [0.0, 2.234, 3.447], [0.0, 6.702, 3.447], [-4.468, 4.468, 4.912], [-4.468, 8.936, 4.912], [-4.468, 13.403, 4.912], [0.0, 0.0, 4.912], [0.0, 4.468, 4.912], [0.0, 8.936, 4.912], [-2.234, 13.403, 6.376], [-6.702, 8.936, 6.376], [2.234, 4.468, 6.376], [2.234, 8.936, 6.376], [-2.234, 4.468, 6.376], [-2.234, 8.936, 6.376], [-2.264, 11.141, 8.162], [-6.627, 6.668, 8.063], [-6.645, 11.16, 8.123], [2.15, 6.676, 8.116], [-2.338, 2.201, 8.103], [-2.112, 6.674, 8.145], [-0.033, 2.628, 9.629], [-4.429, 7.002, 9.704], [-4.447, 11.643, 9.82], [0.086, 7.181, 9.884], [-4.472, 15.621, 9.845], [-0.083, 11.056, 9.982], [-4.391, 4.606, 10.494], [-8.881, 9.171, 10.382], [1.023, 6.201, 12.105], [-4.109, 11.462, 12.356], [-4.954, 14.998, 12.401], [1.685, 3.615, 12.48], [-2.357, 4.281, 12.58], [2.993, 9.554, 12.643], [-2.851, 8.036, 12.661], [-6.762, 8.907, 12.713], [-1.599, 13.989, 12.739], [-0.688, 10.391, 12.755], [-0.338, 7.851, 13.433], [2.467, 7.394, 14.029], [-2.329, 11.848, 14.131], [1.401, 11.123, 14.086], [-4.454, 9.593, 14.128], [-3.819, 5.922, 14.147], [-5.238, 13.077, 14.176], [-0.207, 4.802, 14.121], [-3.179, 15.657, 14.132], [0.536, 1.509, 14.203], [-0.12, 12.678, 15.172], [-6.179, 11.012, 15.271], [0.781, 9.052, 15.246], [-5.374, 7.435, 15.227], [-1.631, 6.54, 15.21], [1.84, 5.467, 15.339], [-4.516, 17.236, 15.512], [-0.914, 2.896, 15.653], [-3.472, 13.693, 15.741], [-2.627, 9.977, 15.775], [-1.026, 8.378, 16.844], [2.203, 7.743, 16.85], [1.4, 11.243, 16.914], [-5.013, 9.301, 16.901], [-4.249, 5.663, 16.954], [-1.837, 12.204, 16.939], [-0.146, 5.018, 16.924], [-5.852, 12.952, 16.958], [-2.674, 15.84, 16.919], [-8.06, 10.307, 16.949], [-2.354, 4.407, 17.982], [-3.263, 7.784, 17.939], [-4.107, 11.436, 17.968], [-4.997, 15.123, 17.924], [3.071, 9.742, 18.018], [0.346, 7.046, 18.522], [-0.573, 10.515, 18.406], [-1.543, 14.132, 18.607], [-6.776, 8.811, 18.617], [1.216, 3.485, 18.476], [-3.609, 5.803, 19.717], [-4.394, 9.464, 19.666], [-5.308, 13.064, 19.696], [2.668, 7.659, 19.64], [1.71, 11.186, 19.689], [-0.522, 4.92, 19.691], [-1.502, 8.484, 19.651], [-2.372, 11.932, 19.689], [-3.288, 15.605, 19.666], [0.407, 1.401, 19.682], [-0.052, 12.654, 20.803], [-5.337, 7.373, 20.777], [-6.178, 10.916, 20.788], [1.793, 5.55, 20.774], [0.826, 9.086, 20.767], [-1.816, 6.426, 21.334], [-2.698, 9.94, 21.443], [-3.546, 13.628, 21.368], [-4.481, 17.187, 21.324], [-0.897, 2.858, 21.322], [-4.157, 5.823, 22.5], [-5.097, 9.34, 22.567], [-5.907, 12.942, 22.462], [2.1, 7.608, 22.434], [1.293, 11.166, 22.432], [-0.01, 4.955, 22.461], [-0.893, 8.432, 22.492], [-1.83, 12.131, 22.47], [-2.643, 15.822, 22.455], [-8.024, 10.34, 22.422], [-2.35, 4.36, 23.557], [-3.228, 7.925, 23.687], [-4.174, 11.436, 23.614], [-5.012, 15.078, 23.515], [3.058, 9.657, 23.601], [0.34, 7.008, 24.207], [-0.549, 10.608, 24.096], [-1.561, 14.122, 24.118], [-6.834, 8.849, 24.258], [1.346, 3.519, 24.19]]}}], "notes_on_the_results": {"notes": ["in cells 1 and 2 the two interfaces together are rich in the semiconductor's anions, as the search could choose among a face's endings and add atoms; a real contact with fewer to draw on could have another barrier", "the search could add or remove atoms at the chemical potentials given, as if from a reservoir, and the interface energy includes what that gained; had the two crystals been their only source, with pure elements left over or the alloy's proportions shifted, the same cells would give 1.31 J/m², or less if those elements reacted in turn", "along (001) this ordered alloy is a stack of pure planes, and the search tried only three of each face's four endings, so which parent compound's layer meets the contact, and a surplus of up to a plane, may come from that limit or from only a slight preference"]}, "run_times": ["structure search with the learned potential PET-MAD, 2 runs (210 to 213 atoms): 993 to 1,467 s each on 16 vCPUs (AMD EPYC).", "r²SCAN relaxation in our DFT code, 2 runs (210 to 213 atoms): 424 to 604 s each on 60 vCPUs (AMD EPYC, Intel Xeon).", "r²SCAN single point in our DFT code (213 atoms): 912 s on 60 vCPUs (AMD EPYC).", "r²SCAN single point in our DFT code (210 atoms): 252 s on 60 vCPUs (AMD EPYC)."]}